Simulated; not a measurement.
{"formula": "LiNbO3", "space_group": "Pbcm", "property": "effective masses", "method": {"name": "r²SCAN without spin–orbit coupling or phonons, as the bare bands' conductivity masses, averaged over each edge's carriers at 300 K", "program": "The DFT code and BoltzTraP2 26.3.1", "known_error": "We have no test on bands as narrow as its holes', whose masses depend strongly on the functional, and whose real carriers often hop as small polarons, while in our tests the electrons' masses of 12 semiconductors were 8% off HSE06's."}, "notes": ["A carrier's mass is the harmonic mean over directions.", "The distance to the next band is the least at one k-point, among the states within 0.1 eV of the edge.", "Coordinates of k are in the reciprocal axes of the conventional cell.", "The remaining notes are on the crystal's structure and ground state.", "In a wide-gap oxide of Ti, V, Nb, Ta, Mo or W, the gap in r²SCAN is typically 0 to 15% below the measured edge of absorption, by our tests."], "values": {"electron_mass_mₑ": 0.79, "electron_masses_by_direction_mₑ": {"along c": 0.51, "along b": 0.99, "along a": 1.2}, "electron_density_of_states_mass_mₑ": 3.5, "effective_density_of_conduction_states_at_300_K_per_cm3": 1.6e+20, "conduction_bottom_at": "zone-boundary point k = (0.5, 0.5, 0)", "distance_to_the_next_conduction_band_eV": 0.0, "hole_mass_mₑ": 4.3, "hole_masses_by_direction_mₑ": {"along c": 2.1, "along b": 7.3, "along a": 12}, "hole_density_of_states_mass_mₑ": 7.9, "effective_density_of_valence_states_at_300_K_per_cm3": 5.5e+20, "valence_top_at": "near k = (0.35, 0, 0)", "distance_to_the_next_valence_band_eV": 0.0}, "structure": {"cell": {"a": 5.206, "b": 5.458, "c": 14.953}, "sites": [["Li", "4c", 0.2395, 0.25, 0], ["Li", "4d", 0.2452, 0.2324, 0.25], ["Nb", "8e", 0.2582, 0.7464, 0.1252], ["O", "4c", 0.8685, 0.25, 0], ["O", "4d", 0.3676, 0.8177, 0.25], ["O", "8e", 0.0651, 0.0317, 0.6556], ["O", "8e", 0.4321, 0.0877, 0.0949]], "relaxed_in": "r²SCAN", "starting_structure": "a calculated one from the Materials Project"}, "ground_state": {"method": "r²SCAN", "program": "dft", "energy_above_hull_meV_per_atom": 29, "magnetic_order": "none"}, "notes_on_the_results": {"notes": ["Two bands meet at the conduction bottom, to within 5 meV.", "The remaining notes are on the crystal's structure and ground state.", "The crystal lies 29 meV per atom above another structure of this formula, a measured one (COD 2101175) in space group R3c."]}, "run_times": {"this_property": ["r²SCAN single point with band energies, 6 runs (40 atoms, 24 k-points): from 12 s (bands at 33 k-points) to 92 s (bands at 320 k-points) on 16 vCPUs (AMD EPYC), summing to 4.6 min.", "r²SCAN single point with band energies (40 atoms, 24 k-points, bands at 2 k-points): 21 s on 4 vCPUs (Intel Xeon).", "BoltzTraP2, band interpolation and Boltzmann transport (40 atoms, 22 bands, 648 irreducible k-points): 13 s on 4 vCPUs (Intel Xeon).", "Together these used 76 vCPU-minutes."]}}